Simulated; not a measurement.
{"molecule": "SnMe3(dmae)", "what": "The cross section and rate for the ionisation of (2-dimethylaminoethoxo)trimethyltin by electrons, with its polarisability, in the gas", "formula": "C7H19NOSn", "ligands": {"Me": "methyl", "dmae": "2-dimethylaminoethoxo"}, "about": "Each species is calculated as one molecule in vacuum, in its lowest form found. Molecules are chosen to fill series, and some have never been made.", "series": ["The ions of MMe3(dmae), in the gas", "The ions of SnMe3X, in the gas"], "method": {"structure": "The lowest form found of the neutral, a singlet, from starts that the learned potential OrbMol-v2 proposed. It was relaxed in ωB97X-D3(BJ), in PySCF.", "cross_section": "The binary-encounter-Bethe (BEB) model of Kim and Rudd (Phys. Rev. A 50, 3954), a formula with no fitted constant, on the binding and kinetic energies of Hartree–Fock orbitals from PySCF 2.15.1. Those are in def2-TZVP. The level with the largest share (86%) of the orbital that ωB97X-D3(BJ)'s ion lacks is moved to ωB97M-V's vertical ionisation energy, as is any that lies above that, and the others keep Hartree–Fock's energies, which are often too deep. The rates depend strongly on those levels, so they're rougher than the peak. It's the total over all the ions that a collision gives, but leaves out excitation followed by autoionisation. Orbitals of like energies are listed together. Atoms beyond Ne have that basis uncontracted, and SBKJC core potentials, after Huo and Kim (Chem. Phys. Lett. 319, 576). Ionisation from those cores is left out.", "on_G₀W₀'s_levels": "The same sum, on ωB97X-D3(BJ)'s orbitals in that basis, with their binding energies from PySCF's G₀W₀ (density-fitted, by analytic continuation), and with no level moved. Each estimates a band of the photoelectron spectrum, without spin–orbit coupling, though beyond about 20 eV a real band often breaks up into satellites. Levels that DFT puts deeper than 40 eV only keep DFT's energies, and are marked so. A level's make-up is Löwdin's, in the free atoms' orbitals.", "dipole_and_polarisability": "ωB97M-V without its VV10 term, in PySCF, with all electrons in x2c-TZVPPall and diffuse functions. The polarisability is the electronic part alone, from the dipole in small static fields."}, "checks_against_measurements": ["On 13 measured peak cross sections of main-group molecules (etchants, CO2 and halides of Si, Ga, Ge and Sn), BEB on Hartree–Fock's levels is off by a mean of 1.54 Å² (20.6%), and it misses the limits that were set beforehand (20% in values, 50% in their differences, and 85% of those with the right sign). Its mean signed error is -9.8%, and its largest is 3.71 Å². Its differences between related molecules are 38% off, and 10 of the 11 that are clearly not zero have the right sign. On those 13, BEB on G₀W₀'s levels is off by 22.7%, and misses the limits too. On 7 more (alcohols, oxides of nitrogen and C2H2), which are too few to judge, the two are off by 12.5% and 20.6%, or 16.1% and 19.5% with a rough value for SiMe4.", "The rates, and the cross sections away from the peak, aren't checked.", "On 240 measured photoelectron bands up to 20 eV, of 50 small closed-shell molecules with no metal (matched in order), G₀W₀ is off by a mean of 0.24 eV (1.6%) and at most 1.0 eV, which passes the limit of 3% that was set beforehand. On 58 measured first bands of closed shells, many with heavy atoms, G₀W₀ is off by a mean of 0.15 eV (1.3%) and at most 0.5 eV, which passes the limit of 3% that was set beforehand. Radicals' aren't checked.", "On 16 measured polarisabilities (of hydrides, halides, three metallocenes and OsO4), ωB97M-V is off by a mean of 0.31 Å³ (3.6%), which passes the limit of 6% that was set beforehand, as do its trends. It had no case like this one, so this counts as unchecked."], "vertical_ionisation_energy_eV": {"ωB97M-V": 8.44, "PBE0-D3(BJ)": 7.98, "r²SCAN-D4": 7.68, "B2GP-PLYP-D3(BJ)": 8.44}, "Hartree–Fock_orbitals_[binding_eV,kinetic_eV,electrons]": [[9.7, 38.5, 2, "moved to the ionisation energy"], [10.5, 34.4, 2], [10.7, 34.5, 2], [11.3, 47.8, 2], [11.5, 42.8, 2], [13.5, 35.8, 2], [13.9, 37.2, 4], [14.3, 26.6, 2], [14.3, 29.1, 4], [14.8, 26.5, 6], [15.1, 25.2, 4], [15.6, 31.0, 2], [16.0, 32.3, 2], [16.6, 34.1, 2], [17.4, 33.2, 2], [18.1, 28.5, 4], [21.4, 38.5, 2], [23.5, 40.0, 2], [24.7, 32.7, 4], [25.4, 30.4, 2], [26.1, 36.3, 2], [27.0, 40.5, 2], [33.6, 48.4, 2], [35.2, 65.7, 2], [305.6, 436.0, 14], [423.5, 601.9, 2], [557.9, 794.5, 2]], "BEB_cross_section_Å²": {"10 eV": 0.278, "12 eV": 1.03, "15 eV": 2.97, "20 eV": 8.73, "30 eV": 17.4, "50 eV": 24.8, "70 eV": 26.4, "100 eV": 25.8, "200 eV": 20.5, "500 eV": 12.0, "1000 eV": 7.29}, "its_peak": {"eV": 76, "Å²": 26.5}, "BEB_rate_coefficient_for_Maxwellian_electrons_m³_per_s": {"kT = 2 eV": {"value": 6.1e-16, "with_the_methods'_highest_and_lowest_ionisation_energies": [6.1e-16, 8.1e-16]}, "kT = 3 eV": {"value": 4.8e-15, "with_the_methods'_highest_and_lowest_ionisation_energies": [4.8e-15, 5.5e-15]}, "kT = 5 eV": {"value": 3.2e-14, "with_the_methods'_highest_and_lowest_ionisation_energies": [3.2e-14, 3.4e-14]}, "kT = 10 eV": {"value": 1.7e-13, "with_the_methods'_highest_and_lowest_ionisation_energies": [1.7e-13, 1.8e-13]}}, "on_G₀W₀'s_levels": {"G₀W₀_levels_[binding_eV,kinetic_eV,electrons,make-up]": [[8.7, 44.5, 2, "38% N 2p, 27% C 2p"], [9.4, 47.9, 2, "45% O 2p, 28% C 2p"], [9.8, 47.2, 2, "42% O 2p, 28% C 2p"], [10.2, 35.9, 2, "44% C 2p, 21% O 2p"], [10.5, 32.2, 2, "55% C 2p"], [12.5, 36.6, 2, "48% C 2p, 31% H 1s"], [13.0, 38.0, 4, "49% C 2p, 24% H 1s"], [13.3, 32.1, 2, "57% C 2p, 34% H 1s"], [13.5, 27.9, 4, "57% C 2p, 36% H 1s"], [13.9, 26.9, 6, "58% C 2p, 36% H 1s"], [14.2, 26.0, 4, "59% C 2p, 34% H 1s"], [14.4, 30.5, 2, "53% C 2p, 26% H 1s"], [14.7, 30.7, 2, "55% C 2p, 24% H 1s"], [15.3, 33.1, 2, "46% C 2p"], [16.0, 32.9, 2, "46% C 2p"], [16.5, 28.5, 4, "52% C 2p, 21% H 1s"], [19.2, 39.5, 2, "30% H 1s, 26% C 2p"], [20.9, 41.1, 2, "31% C 2s, 29% H 1s"], [21.7, 33.6, 4, "52% C 2s, 39% H 1s"], [22.2, 30.8, 2, "50% C 2s, 36% H 1s"], [23.1, 37.3, 2, "46% C 2s, 31% H 1s"], [23.6, 41.6, 2, "46% C 2s, 20% H 1s"], [28.6, 52.1, 2, "35% N 2s, 22% C 2s"], [29.6, 62.3, 2, "50% O 2s, 20% C 2s"], [279.7, 435.5, 14, "99% C 1s", "DFT's"], [392.4, 601.4, 2, "100% N 1s", "DFT's"], [521.6, 793.9, 2, "100% O 1s", "DFT's"]], "BEB_cross_section_Å²": {"10 eV": 0.274, "12 eV": 1.44, "15 eV": 4.29, "20 eV": 11.1, "30 eV": 20.8, "50 eV": 28.5, "70 eV": 30.0, "100 eV": 29.1, "200 eV": 22.8, "500 eV": 13.3, "1000 eV": 8.02}, "its_peak": {"eV": 72, "Å²": 30.0}, "BEB_rate_coefficient_for_Maxwellian_electrons_m³_per_s": {"kT = 2 eV": 7.9e-16, "kT = 3 eV": 6.2e-15, "kT = 5 eV": 4e-14, "kT = 10 eV": 2.1e-13}, "agreement": "Its first level, at 8.74 eV, is 3% above ωB97M-V's vertical ionisation energy. Its peak is 13% above that on Hartree–Fock's levels, and its rate at kT = 3 eV is 31% above theirs."}, "in_ωB97M-V": {"dipole_moment_D": 2.63, "mean_polarisability_Å³": 20.8}, "atoms_in_ωB97X-D3(BJ)_Å": "Sn 0.000 0.000 0.000; C 1.584 -1.257 -0.664; H 2.157 -1.664 0.180; H 1.171 -2.092 -1.251; H 2.265 -0.685 -1.311; C -0.592 -0.201 2.036; H 0.213 -0.627 2.649; H -0.874 0.777 2.451; H -1.471 -0.862 2.091; C -1.694 -0.377 -1.241; H -2.538 0.262 -0.942; H -1.449 -0.154 -2.290; H -2.008 -1.430 -1.171; O 0.266 1.896 -0.530; C 0.976 2.839 0.220; C 2.398 2.391 0.535; N 2.416 1.210 1.401; C 3.690 0.507 1.312; C 2.145 1.561 2.790; H 0.444 3.093 1.160; H 1.034 3.776 -0.364; H 2.879 2.122 -0.418; H 2.981 3.226 0.981; H 4.536 1.127 1.677; H 3.894 0.223 0.271; H 3.653 -0.411 1.919; H 2.113 0.651 3.407; H 1.174 2.065 2.882; H 2.926 2.235 3.204", "run_times": ["ωB97X-D3(BJ) relaxations of a neutral species, with its vibrations, and its single points in four functionals and with spin–orbit coupling, and its ions at that structure, its Hartree–Fock orbitals and its dipole in small fields, in PySCF (29 atoms): 1,695 s on 16 vCPUs (AMD EPYC).", "ωB97X-D3(BJ) single points of a neutral and its cation, with the neutral's Hartree–Fock orbitals and G0W0 levels, in PySCF (29 atoms): 195 s on 16 vCPUs (AMD EPYC)."]}